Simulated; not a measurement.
{"formula": "CuRhO2", "space_group": "R-3m", "property": "surface energy and band edges", "of": {"face": "(0 1 -1 5)", "termination": "half a plane of Cu, with RhO2 at 1.05 Å beneath it as cut"}, "method": {"name": "r²SCAN on a slab", "program": "dft", "known_error": "In our r²SCAN tests on ten faces, ionisation energies were 0.8 eV too low on average and up to 1.7 (MgO and ZnO), and seven faces' affinities 0.4 eV off on average and up to 1.2; the surface energy is untested."}, "notes": ["The band edges are the crystal's own, and leave out the face's states in the gap.", "The cut leaves half of one plane on each side, and a face that ends in a whole plane can have very different values.", "The cut breaks 9.0 Rh–O (2.05 Å) and 4.5 Cu–O (1.83 Å) bonds per nm², for the two new faces together.", "The slab is bare and stoichiometric. A learned potential (PET-OMat) chose its cut and starting positions, from which r²SCAN relaxed it, with its middle held. A reconstruction may have been missed.", "The remaining notes are on the crystal's structure and ground state.", "r²SCAN puts Cu's and Ag's filled d levels too high, so such a compound's gap is typically 0.8 to 1.5 eV too narrow, and can close."], "structure": {"cell": {"a": 3.085, "c": 17.024}, "sites": [["Cu", "3a", 0, 0, 0], ["Rh", "3b", 0, 0, 0.5], ["O", "6c", 0, 0, 0.1072]], "relaxed_in": "r²SCAN", "starting_structure": "a measured one from the Crystallography Open Database", "slab": {"atoms": 80, "thickness_A": 21.0, "surface_cell": {"a": 3.09, "b": 14.43, "gamma": 90.0}}}, "values": {"surface_energy_J_per_m2": 1.55, "ionisation_energy_eV": 4.83, "electron_affinity_eV": 3.83, "gap_at_face_eV": 0.63, "filled_surface_states_above_valence_top_eV": 0.18, "empty_surface_states_below_conduction_bottom_eV": 0.19, "tensile_surface_stress_averaged_over_directions_N_per_m": 0.9, "outer_atoms_move_out_from_slab_middle_A": {"Cu": -0.73}}, "ground_state": {"method": "r²SCAN", "program": "dft", "energy_above_hull_meV_per_atom": 0, "magnetic_order": "none"}, "notes_on_the_results": {"notes": ["A calculation of the band edges in HSE06 failed.", "Another cut of this face gives 1.6 J/m²."]}, "run_times": {"this_property": ["The learned potential PET-OMat, first guess at the structure, which DFT may not use (4 atoms): 10 s on 4 vCPUs (AMD EPYC).", "The learned potential PET-OMat, screening and relaxations of candidate slabs, 4 runs (at most 128 atoms): from 38 s (1 face) to 3.5 min (12 faces) on 16 vCPUs, summing to 6.3 min.", "r²SCAN relaxation in a fixed cell (24 atoms, 18 k-points, cell with vacuum, 5 steps): 36 s on 4 vCPUs (Intel Xeon Platinum 8488C).", "r²SCAN relaxation in a fixed cell, 8 runs (cell with vacuum): from 22 s (32 atoms, 32 k-points, 4 steps) to 1.8 min (80 atoms, 16 k-points, 4 steps) on 16 vCPUs, summing to 9.0 min.", "r²SCAN single point, 5 runs: from 11 s (8 atoms, 140 k-points) to 31 s (24 atoms, 50 k-points, cell with vacuum) on 4 vCPUs, summing to 93 s.", "r²SCAN single point, 14 runs: from 17 s (32 atoms, 50 k-points, cell with vacuum) to 1.8 min (32 atoms, 198 k-points, cell with vacuum) on 16 vCPUs (AMD EPYC), summing to 11 min.", "r²SCAN single point with band energies, 3 runs (cell with vacuum): from 33 s (32 atoms, 50 k-points, bands at 37 k-points) to 2.1 min (80 atoms, 20 k-points, bands at 23 k-points) on 16 vCPUs (AMD EPYC), summing to 4.6 min.", "r²SCAN single point with band energies, 2 runs (4 atoms, bands at 1 k-point): 4 s (196 k-points) and 6 s (432 k-points) on 4 vCPUs (AMD EPYC).", "HSE06 single point with band energies (4 atoms, 432 k-points, bands at 4 k-points): 13 s on 16 vCPUs (AMD EPYC).", "HSE06 single point, 2 runs (cell with vacuum): 3.4 min (24 atoms, 18 k-points) and 80 min (48 atoms, 14 k-points) on 16 vCPUs (AMD EPYC).", "HSE06 single point, unfinished, 2 runs (56 atoms, 12 k-points, cell with vacuum): 5.0 h each on 16 vCPUs (AMD EPYC).", "Together these used 191 vCPU-hours.", "These runs were for 5 cuts of its faces together."]}}